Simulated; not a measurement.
{"material": "amorphous Al₅₅B₄₅ oxide", "nominal_atomic_percent": {"Al": 22.0, "B": 18.0, "O": 60.0}, "how_its_cells_were_made": "The learned potential PET-MAD-S 1.6 cooled 6 melts of about 100 atoms (starting temperature 3300 to 3600 K) at 92 to 98 K/ps, with its pressure corrected to DFT's, to 45% of their starting temperature, and then to 300 K in a few ps. VASP, in r²SCAN+rVV10 without spin, then relaxed each glass's atoms and volume at 0 K. Springs kept the hot anions from pairing. So fast a quench leaves more disorder than a real glass has, and the composition may really crystallise or unmix.", "cell": "Number 2 of 6. One cell's values scatter about the glass's.", "atoms_in_the_cell": {"Al": 22, "B": 18, "O": 60}, "structure": {"method": "A learned potential's quench, last relaxed in r²SCAN+rVV10 by our DFT code.", "cubic_cell_side_angstrom": 10.133, "positions_angstrom": {"Al": [[1.07, 3.83, 5.25], [6.22, 1.52, 10.09], [4.37, 2.11, 2.55], [0.63, 8.01, 1.06], [3.61, 6.03, 8.61], [1.71, 3.61, 2.61], [6.8, 6.88, 8.54], [9.55, 9.76, 8.93], [8.53, 9.48, 4.0], [6.07, 3.73, 8.56], [4.84, 5.39, 3.79], [2.09, 8.54, 7.69], [7.55, 7.0, 3.93], [3.54, 9.55, 1.14], [8.32, 4.33, 9.81], [3.33, 3.32, 0.08], [7.8, 8.85, 1.11], [7.56, 4.07, 2.76], [9.19, 8.29, 6.67], [9.83, 5.53, 2.52], [5.82, 0.78, 4.94], [1.45, 0.5, 2.53]], "B": [[1.76, 5.61, 0.4], [7.16, 0.27, 7.49], [8.97, 2.92, 5.18], [9.52, 1.71, 2.97], [6.26, 6.41, 5.98], [1.23, 1.76, 8.82], [3.89, 0.18, 8.92], [1.19, 9.74, 5.22], [9.53, 5.97, 7.87], [3.76, 2.97, 4.94], [5.34, 7.71, 0.24], [1.69, 6.15, 6.45], [7.02, 3.94, 6.01], [3.62, 4.31, 6.54], [3.04, 1.76, 7.26], [3.39, 9.18, 5.03], [7.13, 1.24, 2.29], [2.75, 6.94, 4.18]], "O": [[5.88, 4.48, 2.81], [0.09, 7.2, 2.45], [8.62, 4.66, 1.36], [8.22, 2.28, 2.46], [8.52, 6.97, 7.87], [3.3, 8.21, 4.08], [8.32, 5.52, 3.57], [1.16, 4.87, 1.36], [2.17, 4.71, 6.46], [1.83, 6.71, 5.16], [9.63, 2.04, 4.38], [2.28, 9.24, 6.05], [3.97, 0.99, 7.82], [4.75, 2.16, 4.3], [4.33, 4.78, 7.63], [6.5, 0.64, 8.57], [7.34, 0.4, 1.1], [0.61, 4.51, 3.69], [5.98, 7.22, 7.0], [6.45, 3.2, 6.94], [4.9, 2.95, 9.6], [3.58, 2.75, 6.41], [2.06, 2.3, 9.72], [0.42, 8.74, 7.91], [4.52, 0.43, 10.1], [8.28, 9.54, 7.72], [3.27, 5.99, 3.35], [4.65, 8.21, 1.26], [7.64, 3.28, 4.91], [0.29, 6.29, 6.83], [6.88, 5.23, 9.09], [1.76, 9.32, 1.33], [0.69, 2.13, 2.3], [6.95, 0.55, 6.19], [4.48, 9.88, 5.25], [4.29, 4.37, 5.21], [6.73, 7.9, 10.13], [3.34, 0.73, 2.3], [2.46, 3.01, 4.33], [1.76, 0.25, 4.22], [7.07, 5.31, 6.09], [2.83, 5.01, 9.82], [5.93, 1.94, 1.83], [9.72, 3.53, 6.12], [3.33, 3.34, 1.85], [9.6, 0.24, 2.83], [10.02, 9.45, 5.42], [2.57, 6.86, 7.46], [1.5, 6.88, 0.03], [7.01, 0.52, 3.59], [0.05, 1.19, 9.14], [4.86, 6.96, 9.33], [1.7, 1.72, 7.47], [9.6, 4.98, 8.76], [9.34, 8.77, 0.25], [3.07, 9.23, 8.95], [5.86, 6.66, 4.62], [7.72, 8.28, 2.74], [8.15, 8.07, 5.18], [7.38, 2.87, 9.6]]}}, "density": {"method": "The volume that VASP's r²SCAN+rVV10 gave after the learned potential's quench.", "known_error": "It was 4% from the measured density (root mean square) in 45 oxide glasses and dense films.", "g_per_cm3": 2.79}, "thermal_conductivity": {"method": "Calculated by the harmonic theory of Allen and Feldman, in r²SCAN+rVV10 without spin, by our plane-wave PAW DFT code. That relaxed the cell's atoms again at its volume, to 0.003 eV/Å, and found its force constants by perturbation theory, at 500 eV and Γ. They were interpolated to 4×4×4 wavevectors, with the long-ranged forces of the Born charges. A mode's diffusivity sums its couplings to the others by the heat flux, and we gave that sum's delta function a Gaussian's standard deviation of 1.8 meV, which is four spacings of the lower half of the modes. The modes have Bose–Einstein statistics, and the structure is frozen at every temperature. Anharmonicity, the long free paths of sound waves, any electrons' heat and a film's interfaces are left out.", "known_error": "It usually reads low, and it failed its check on films. For about 55 bulk oxide glasses at room temperature, it gave a median 0.8 of the measured value, and 0.65 to 1.1 for eight in ten. About a quarter of those were measured as diffusivities, which we multiplied by our own heat capacities. For 19 oxide and nitride films the median was 0.8 too, but that range was 0.5 to 1.6, and it predicted the changes between one laboratory's films no better than assuming none. In–Zn and In–Ga–Zn oxides read 0.45 to 0.75, and no oxide of Hf or Zr could be checked. Other temperatures are nearly unchecked, and the cold values can be much lower still, as Si₃N₄'s was at 100 K.", "at_300_k_w_per_m_k": 1.08, "along_x_y_and_z_at_300_k_w_per_m_k": [1.17, 0.964, 1.1], "by_temperature_w_per_m_k": {"100 K": 0.453, "150 K": 0.682, "200 K": 0.853, "250 K": 0.981, "300 K": 1.08, "400 K": 1.21, "500 K": 1.28, "600 K": 1.33}}, "dielectric_response": {"method": "Perturbation theory in r²SCAN+rVV10 by our DFT code, on a shifted 2×2×2 mesh, with the ions' part from the harmonic modes at Γ. One soft mode can dominate that part in a cell.", "known_error": "These weren't themselves checked against measurements. In 356 oxide cells both constants were a median 2% above those of a method in VASP, whose static constant erred by about 25% against measured oxides. That one was 1.6 to 1.8 times too high for five of nine films with much La or Zr, and only 0.4 to 0.6 of the four highest measured constants, those of Nb₂O₅, SrTa₂O₆, LaLuO₃ and a bismuth borate.", "electronic_dielectric_constant": 2.64, "static_dielectric_constant": 6.88, "mean_born_charges_e": {"Al": 2.81, "B": 2.26, "O": -1.71}}, "run_times": ["r²SCAN+rVV10 relaxation, perturbation theory with a field and Allen–Feldman sums in our DFT code (100 atoms): 314 s on 16 vCPUs (AMD EPYC)."]}